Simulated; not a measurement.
{"fragment": "I", "formula": "I", "covered_by": "I*, 8 in the cell, or 7.2 a nm²", "face": "CoSi₂(111)", "about": "Part of a network of reactions for the thermal atomic layer deposition of CoSi2 on itself. The slab was cut from the crystal at rev-vdW-DF2's lattice (a = 5.349 Å), and is 10.7 Å thick, with its lowest 50% of atoms held and Si outermost. In rev-vdW-DF2 it had the lowest surface energy of 18 endings of 9 low-index faces that aren't polar, each in its smallest cell, at chemical potentials midway between those of the film's equilibria with its two neighbouring solids. In rev-vdW-DF2's tests of this slab with Cl, CO and an adatom, a finer k-mesh than the energies' moved an energy of adsorption by up to 0.02 eV (1.6%), a wider cell (where the site was the same) by 0.01 eV (1.2%), and more held layers by 0.09 eV (7.5%), where the percentages are of those energies' mean size.", "method": "Plane-wave PAW DFT in our DFT code. rev-vdW-DF2 made the structures and vibrations, from starts that learned potentials proposed, and r²SCAN+rVV10, optB88-vdW and RPBE are single points on those structures. optB88-vdW is close kin to rev-vdW-DF2, so their agreement shows little. RPBE has no dispersion, so it binds large fragments too weakly, to the slab and to each other. A star marks what is adsorbed. Energies are electronic, with no zero-point energy unless they say so. PET-MAD ran with D3 dispersion. The slab is Co36Si72, with its lowest 54 atoms held, in a cell of 1.12 nm² by 27.5 Å, with a dipole correction. Its k-mesh is 2×2 shifted for structures and 3×3 shifted for energies, which are extrapolated from a Gaussian smearing of 0.2 eV. Each energy had a search for lower electronic states. rev-vdW-DF2's also tested for a magnet, and the other methods have spin only where it found one. In a bond or a structure the slab's atoms are marked (s) and the layer's (l), and z is from the slab's highest atom under the layer alone. Atoms count as bonded within 1.22 times the sum of their covalent radii plus 0.1 Å, and hollows of different stacking aren't told apart. Wavenumbers are with the slab held still, so by the reduced mass the stretch of a bond to one of its atoms is too low, by up to about half where that atom is much the lighter. The layer is held still too, so the stretch of a heavy atom's bond to one of its light atoms can be several times too low. The layer's copies are spectators, and whatever the equation names is added to them. Every structure has that same count, which stay whole on the slab but are arranged anew, and its energy is taken against the layer alone, as its own search arranged it, which needn't be the lowest way. What is added can squeeze the spectators into the rest of a small cell, which can cost more than on a wide face at this coverage. Only a metal atom that is added, bare or in a complex, may bond to spectators, and not if one of its ligands is their like. Any other bond to one counts as another species, and so as another step. Whether such a layer would form, or last at a process's temperature, isn't tested here.", "the_layer_alone_in_rev-vdW-DF2": {"copies_by_their_bonds": {"I to 1 Co and 1 Si": 8}}, "known_errors": ["Against 9 binding energies of H, O and small molecules on Ru, Rh and Ir, derived from measurements, the mean absolute error was 0.33 eV (29% of the mean size) in rev-vdW-DF2, 0.49 (43%) in r²SCAN+rVV10, 0.33 (29%) in optB88-vdW and 0.29 (25%) in RPBE. In rev-vdW-DF2, all of them were too strong. RPBE's error is mostly that of NH₃ and two alkanes, which it binds too weakly or not at all. In rev-vdW-DF2, 7 differences between them of over 0.2 eV (0.61 on average) were 25% off, and 100% had the right sign. So rev-vdW-DF2 missed our pass mark (0.2 eV and 25%, with differences under 50% off and 85% right in sign). Trends between faces are barely tested. No measured case had a halogen, a precursor or a large ligand, or was on Mo or a compound.", "That check is of clean faces. Among spectators only two values were checked, water's binding among O on Ru and CO's barrier to burning among O on Rh (with 0.44 of a layer, against the measured 0.5), and the mean absolute error was 0.18 eV (20% of the mean size) in rev-vdW-DF2, 0.33 (37%) in r²SCAN+rVV10, 0.18 (21%) in optB88-vdW and 0.27 (30%) in RPBE. These are too few for a pass.", "A lower arrangement may exist. A fragment that is no step's reactant has seldom had such a start.", "Of 161 random states and tops on covered faces, a search twice as long from another seed found one lower by over 0.1 eV for 29 (18%), by 1.12 eV at most, and only a higher one for 25. It found one for 1 of the 2 that had none.", "In 14 random cases with no spin in the narrower cells, VASP's r²SCAN+rVV10 gave the saddles' heights over their two ends within 0.008 eV of this program's on average (1.0% of their mean size), and 0.04 eV at worst."], "search": "The learned potential PET-MAD relaxed 65 starts, and then 32 changes to the lowest. Some were set aside, as it bonded to a spectator (5 starts); two spectators came within bonding distance (1 start). Another learned potential relaxed the lowest again. DFT relaxed 3 of the proposed structures.", "reaction": "I(g) → I*", "its_energy_eV": {"covered": {"rev-vdW-DF2": -1.92, "r²SCAN+rVV10": -1.89, "optB88-vdW": -1.91, "RPBE": -1.06, "range": "0.86 eV, 51% of their mean size (0.03 eV without RPBE)", "signs": "agree"}, "clean": {"rev-vdW-DF2": -2.52, "r²SCAN+rVV10": -2.64, "optB88-vdW": -2.46, "RPBE": -1.97}}, "rise_from_the_clean_face_eV": {"rev-vdW-DF2": 0.6, "r²SCAN+rVV10": 0.75, "optB88-vdW": 0.55, "RPBE": 0.91, "range": "0.36 eV, 51% of their mean size (0.20 eV without RPBE)", "signs": "agree"}, "in_rev-vdW-DF2": {"bonded": "I to 1 Co and 1 Si", "bonded_on_the_clean_face": "I to 1 Co and 1 Si", "bonds_to_the_slab_Å": {"I1–Si(s)": [2.58], "I1–Co(s)": [2.7]}, "bader_charge_e": -0.28, "work_function_eV": {"the_layer_alone": 4.23, "with_it": 4.4}, "wavenumbers_cm-1": "81 88 119", "to_the_nearest_spectators_Å": ["I1–I(l) 3.70", "I1–I(l) 3.74", "I1–I(l) 3.80"], "structure_Å": "I1 0.00 0.00 2.08; Co(s) 0.71 0.37 -0.49; Si(s) -1.26 -0.70 -0.06; I(l) -1.85 3.21 2.08; I(l) -1.83 -3.26 2.09; I(l) 3.80 -0.04 2.11"}, "run_times": ["a search for a fragment's layers with the learned potential PET-MAD (119 atoms): 2,226 s on 16 vCPUs (AMD EPYC).", "anneals by molecular dynamics, and relaxations with a learned potential, and not DFT, 2 runs (116 to 117 atoms): 97 to 108 s each on one shared H100.", "relaxations with a learned potential, and not DFT, 3 runs (116 to 117 atoms): 1 to 2 s each on one shared H100.", "rev-vdW-DF2 relaxation of a slab in our DFT code, 10 runs (116 to 117 atoms): 75 to 161 s each on 16 vCPUs (AMD EPYC, Intel Xeon).", "rev-vdW-DF2 single point on a slab in our DFT code, with a search for lower electronic states, 4 runs (116 to 117 atoms): 32 to 754 s each on 16 vCPUs (AMD EPYC, Intel Xeon).", "a search for a fragment's poses with the learned potential PET-MAD (109 atoms): 107 s on 16 vCPUs (AMD EPYC).", "a search for a fragment's poses among spectators with the learned potential PET-MAD (117 atoms): 334 s on 16 vCPUs (AMD EPYC).", "r²SCAN+rVV10 single point on a slab in our DFT code, with a search for lower electronic states, 2 runs (116 to 117 atoms): 258 to 346 s each on 16 vCPUs (AMD EPYC, Intel Xeon).", "optB88-vdW single point on a slab in our DFT code, with a search for lower electronic states, 2 runs (116 to 117 atoms): 71 to 85 s each on 16 vCPUs (AMD EPYC, Intel Xeon).", "RPBE single point on a slab in our DFT code, with a search for lower electronic states, 2 runs (116 to 117 atoms): 51 to 61 s each on 16 vCPUs (AMD EPYC).", "rev-vdW-DF2 force constants of an adsorbate by finite differences in our DFT code (117 atoms): 363 s on 16 vCPUs (Intel Xeon)."]}